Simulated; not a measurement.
{"formula": "GaN", "space_group": "P6_3mc", "property": "a dopant's or impurity's charge states, levels and formation energy", "of": {"defect": "Pt on Ga's site"}, "series": ["Guests on Ga's site in GaN (P6_3mc)", "Pt on Ga's site in different crystals"], "results": {"r²SCAN": {"method": {"name": "r²SCAN supercell at one k-point, searched from several starting structures in PBEsol, corrected for its size, and set against HSE06's band edges, with the energies of the states that are stable or nearly so from a larger supercell of 140 atoms", "program": "VASP 6.6.1 for the supercells and the alignment of the band edges, and our DFT code for the host's permittivities, gap in HSE06 and competing phases, with our own scripts for the search, the relaxations and the size correction", "known_error": "As it's run here, against 33 measured levels of 4d and 5d metals on a site (21 in Si or Ge), this method was 0.18 eV off on average, or 14% of the gap (35% at worst), and mostly too high, where guessing mid-gap is 26% off. Any that it didn't find in the gap (5) count as at its edge. That passed our mark. The tests of the method as it's run here weren't blind: the calculation, and our rules for which values count, were refined after results on those cases had been seen, though nothing was fitted to them. Formation energies were checked only for 8 interstitial 3d metals in Si, and were 0.43 eV (16%) from measured ones on average, and mostly too low.", "formation_energies": "They are VASP's, all lowered by 0.04 eV, which is our DFT code's difference from it on single points at a charge of 0, each with its own elements. That is because VASP's PAW files here are lighter."}, "values": {"host_band_gap_in_HSE06_eV": 3.21, "stable_charges": [3, 2, 1, 0, -1, -2], "transition_levels": [{"charges": "+3/+2", "above_valence_band_eV": 0.12, "below_conduction_band_eV": 3.09}, {"charges": "+2/+1", "above_valence_band_eV": 0.66, "below_conduction_band_eV": 2.55}, {"charges": "+1/0", "above_valence_band_eV": 1.15, "below_conduction_band_eV": 2.06}, {"charges": "0/-1", "above_valence_band_eV": 2.46, "below_conduction_band_eV": 0.75}, {"charges": "-1/-2", "above_valence_band_eV": 3.1, "below_conduction_band_eV": 0.11}], "formation_energy_with_fermi_level_at_valence_band_top_eV": {"+3": 4.82, "+2": 4.95, "+1": 5.61, "0": 6.76, "-1": 9.21, "-2": 12.32, "-3": 16.02}, "formation_energy_with_fermi_level_in_mid_gap_eV": 6.76, "growth_for_these_energies": {"favours_the_defect": "most", "chemical_potentials_from_elements_at_0_K_eV": {"Pt": -1.36, "Ga": -0.27}, "in_equilibrium_with": ["N₂ gas at 1000 K and 1 bar", "solid PtGa₂ from the Materials Project"]}, "unpaired_electrons": {"+3": 0, "+2": 1, "+1": 2, "0": 3, "-1": 2, "-2": 1}, "capture_of_a_carrier": {"charge_before": 1, "captures": "electron", "zero_phonon_line_eV": 2.06, "relaxation_energy_eV": 0.49, "mean_phonon_energy_meV": 68, "huang_rhys_factor": 7.3, "classical_barrier_to_nonradiative_capture_eV": 1.25, "emission_peak_if_radiative_eV": 1.57, "emission_width_at_300_K_eV": 0.46}}, "bader_charges": {"method": "Bader's partition of r²SCAN's density in our DFT code, on VASP's structures and spins, in units of e. They are usually much smaller than formal charges.", "by_the_cell's_charge": {"+3": {"guest": 1.19, "atom_that_it_replaces": 1.67, "nearest_neighbours": [{"element": "N", "count": 4, "mean_charge": -1.23, "in_the_perfect_crystal": -1.67}]}, "+2": {"guest": 1.04, "atom_that_it_replaces": 1.67, "nearest_neighbours": [{"element": "N", "count": 4, "mean_charge": -1.31, "in_the_perfect_crystal": -1.67}]}, "+1": {"guest": 0.89, "atom_that_it_replaces": 1.67, "nearest_neighbours": [{"element": "N", "count": 4, "mean_charge": -1.38, "in_the_perfect_crystal": -1.67}]}, "0": {"guest": 0.71, "atom_that_it_replaces": 1.67, "nearest_neighbours": [{"element": "N", "count": 4, "mean_charge": -1.47, "in_the_perfect_crystal": -1.67}]}, "−1": {"guest": 0.41, "atom_that_it_replaces": 1.67, "nearest_neighbours": [{"element": "N", "count": 4, "mean_charge": -1.52, "in_the_perfect_crystal": -1.67}]}, "−2": {"guest": 0.09, "atom_that_it_replaces": 1.67, "nearest_neighbours": [{"element": "N", "count": 3, "mean_charge": -1.55, "in_the_perfect_crystal": -1.67}]}}}, "second_code": {"method": "Our DFT code repeated the stable states in r²SCAN as single points on VASP's structures and spins, with its own PAW files and its own energies of the elements. It then searched each for a lower electronic state, with the spin free and the atoms held. The structures, the band edges, any change in a larger supercell and any hydrogen-like estimate are taken from the first calculation, so those aren't checked.", "levels_above_valence_band": {"(+3/+2)": {"VASP_eV": 0.12, "dft_eV": 0.16, "difference_as_percent_of_the_gap": 1.2}, "(+2/+1)": {"VASP_eV": 0.66, "dft_eV": 0.68, "difference_as_percent_of_the_gap": 0.7}, "(+1/0)": {"VASP_eV": 1.15, "dft_eV": 1.16, "difference_as_percent_of_the_gap": 0.1}, "(0/−1)": {"VASP_eV": 2.46, "dft_eV": 2.46, "difference_as_percent_of_the_gap": 0.2}, "(−1/−2)": {"VASP_eV": 3.1, "dft_eV": 3.08, "difference_as_percent_of_the_gap": -0.6}}, "formation_energy_from_the_elements_in_mid_gap": {"VASP_eV": 5.71, "dft_eV": 5.67, "difference_as_percent": -0.7}, "search_by_charge": {"+3": "It found no state more than 0.05 eV lower.", "+2": "It found no state more than 0.05 eV lower.", "+1": "It found no state more than 0.05 eV lower.", "0": "It found no state more than 0.05 eV lower.", "−1": "It found no state more than 0.05 eV lower.", "−2": "It found no state more than 0.05 eV lower."}}, "g0w0": {"method": "Our DFT code ran G₀W₀ from r²SCAN, without spin–orbit coupling, on the host's own cell, with a k-mesh of 5×5×3, and on the defect's closed shells, with the supercell's 72 sites and one k-point. A closed shell's quasiparticle gives the level with the atoms held, and our own code corrects that for the cell's size, taking its charge as a point. VASP's energy of the relaxation that follows is added where an electron leaves, and subtracted where one arrives. A level that takes several electrons at once is the mean of its steps. These levels weren't converged in the cell's size or checked against measurements, and a d or f level can depend strongly on the functional from which G₀W₀ starts.", "host's_gap_eV": 3.54, "levels": {"(+3/+2)": {"r²SCAN's_level_as_percent_of_HSE06's_gap": 4, "G₀W₀'s_level_above_its_valence_band_eV": -0.02, "as_percent_of_its_gap": -1, "steps": [{"from_charge": 3, "to_charge": 2, "G₀W₀'s_level_with_the_atoms_held_eV": 0.29, "r²SCAN's_relaxation_energy_eV": 0.45, "change_in_a_larger_supercell_eV": 0.15}]}}}}, "HSE06": {"method": {"name": "HSE06 supercell at one k-point, with the atoms relaxed from where r²SCAN left them after a search in PBEsol, and corrected for its size, with r²SCAN's changes of energy in a larger supercell of 140 atoms", "program": "Our DFT code, after the semilocal runs in VASP 6.6.1, with our own scripts for the search, the relaxations and the size correction", "known_error": "As it's run here, against 33 measured levels of 4d and 5d metals on a site (21 in Si or Ge), this method was 0.12 eV off on average, or 10% of the gap (32% at worst), and mostly too high, where guessing mid-gap is 26% off. Any that it didn't find in the gap (6) count as at its edge. That passed our mark. The tests of the method as it's run here weren't blind: the calculation, and our rules for which values count, were refined after results on those cases had been seen, though nothing was fitted to them."}, "values": {"host_band_gap_eV": 3.21, "stable_charges": [2, 1, 0, -1, -2], "transition_levels": [{"charges": "+2/+1", "above_valence_band_eV": 0.47, "below_conduction_band_eV": 2.74}, {"charges": "+1/0", "above_valence_band_eV": 0.97, "below_conduction_band_eV": 2.24}, {"charges": "0/-1", "above_valence_band_eV": 2.38, "below_conduction_band_eV": 0.83}, {"charges": "-1/-2", "above_valence_band_eV": 3.05, "below_conduction_band_eV": 0.17}], "capture_of_a_carrier": {"charge_before": 1, "captures": "electron", "zero_phonon_line_eV": 2.24, "relaxation_energy_eV": 0.56, "mean_phonon_energy_meV": 75, "huang_rhys_factor": 7.5, "classical_barrier_to_nonradiative_capture_eV": 1.25, "emission_peak_if_radiative_eV": 1.68, "emission_width_at_300_K_eV": 0.51}}}, "DD-RSH-CAM": {"method": {"name": "DD-RSH-CAM supercell at one k-point, with the atoms relaxed from where r²SCAN left them after a search in PBEsol, and corrected for its size, with r²SCAN's changes of energy in a larger supercell of 140 atoms", "program": "Our DFT code, after the semilocal runs in VASP 6.6.1, with our own scripts for the search, the relaxations and the size correction", "known_error": "As it's run here, against 31 measured levels of 4d and 5d metals on a site (21 in Si or Ge), this method was 0.17 eV off on average, or 13% of the gap (32% at worst), and mostly too high, where guessing mid-gap is 25% off. Any that it didn't find in the gap (6) count as at its edge. That passed our mark. It gave no value for 2 more. The tests of the method as it's run here weren't blind: the calculation, and our rules for which values count, were refined after results on those cases had been seen, though nothing was fitted to them."}, "values": {"host_band_gap_eV": 3.63, "stable_charges": [3, 2, 1, 0, -1, -2], "transition_levels": [{"charges": "+3/+2", "above_valence_band_eV": 0.16, "below_conduction_band_eV": 3.48}, {"charges": "+2/+1", "above_valence_band_eV": 0.76, "below_conduction_band_eV": 2.88}, {"charges": "+1/0", "above_valence_band_eV": 1.18, "below_conduction_band_eV": 2.46}, {"charges": "0/-1", "above_valence_band_eV": 2.78, "below_conduction_band_eV": 0.85}, {"charges": "-1/-2", "above_valence_band_eV": 3.48, "below_conduction_band_eV": 0.16}], "capture_of_a_carrier": {"charge_before": 1, "captures": "electron", "zero_phonon_line_eV": 2.46, "relaxation_energy_eV": 0.59, "mean_phonon_energy_meV": 76, "huang_rhys_factor": 7.7, "classical_barrier_to_nonradiative_capture_eV": 1.49, "emission_peak_if_radiative_eV": 1.87, "emission_width_at_300_K_eV": 0.52}}}}, "agreement": "The functionals r²SCAN, HSE06 and DD-RSH-CAM agree that this defect can turn positive (a donor level) or negative (an acceptor level), but not on its charges: in r²SCAN and DD-RSH-CAM it is stable at a charge of +3, +2, +1, 0, −1 and −2; in HSE06 at +2, +1, 0, −1 and −2. A level counts here however deep it is, and needn't dope the crystal. Of the levels that can be compared, (+2/+1) differs most: r²SCAN, HSE06 and DD-RSH-CAM put it 21%, 15% and 21% of the way up their gaps, and differ by 6% of the gap. These results aren't independent: the hybrids start from r²SCAN's structures and spins, or from each other's, and try no other charge, and r²SCAN takes HSE06's band edges.", "formation_energy_from_the_elements_in_mid_gap": {"about": "The guest comes from its element at 0 K, and any atom that it replaces returns to its own, so no compound limits their chemical potentials. The Fermi level is in the middle of HSE06's gap, and each method has its own lowest charge there. The elements have r²SCAN's structures and magnetic orders in each method, but for weak moments and moves worth under 0.05 eV, and any change that r²SCAN found in a larger supercell is added in each. Unless it's noted otherwise, the r²SCAN and rev-vdW-DF2 values are VASP's, shifted by our DFT code's difference from it on single points in r²SCAN. The HSE06 value comes from the same code and supercells as its levels, with no dispersion forces. The rev-vdW-DF2 value comes from single points in VASP on r²SCAN's structures and spins, at each charge within 0.5 eV of the lowest in r²SCAN. HSE06's and rev-vdW-DF2's formation energies haven't been checked against measurements. HSE06's value rests on elemental Pt, and a hybrid is poorly suited to a metal with partly filled d bands.", "r²SCAN": {"program": "VASP, shifted towards our DFT code", "charge": 0, "energy_eV": 5.67}, "HSE06": {"program": "our DFT code", "charge": 0, "energy_eV": 5.64, "by_charge_with_fermi_level_at_valence_band_top_eV": {"+2": 4.2, "+1": 4.67, "0": 5.64, "−1": 8.02, "−2": 11.07}}, "rev-vdW-DF2": {"program": "VASP, shifted towards our DFT code", "charge": 0, "energy_eV": 5.68}, "agreement": {"on_the_sign": "they agree", "spread_eV": 0.04, "spread_as_percent_of_the_mean_size": 1}}, "explaining_quantities": {"about": "These are for the first supercell, and the charges that came out stable, except those whose energy is only an estimate. Each functional relaxes from the last one's structure, and stops once it's predicted to gain under 8 meV more (16 in r²SCAN, after its first step), so distances may be a few hundredths of an Å off its own minimum, or still the last one's. One k-point can split bonds that should be equal, by as much as 6% for a soft centre in a narrow gap, and so a splitting of that size doesn't show a real distortion. A guest's move off its site may be false too. Orbitals are Kohn–Sham ones at the supercell's one k-point, which misses the band edges, and count from that functional's own valence-band top with no correction for the cell's charge, so they aren't transition levels. The nearest atoms needn't all be bonded.", "host_band_edges_on_r²SCAN's_structure_with_the_mean_potentials_aligned": {"r²SCAN": {"valence_band_top_eV": 0.0, "conduction_band_bottom_eV": 2.33}, "HSE06": {"valence_band_top_eV": -0.56, "conduction_band_bottom_eV": 2.65}}, "host_static_permittivity_in_r²SCAN_principal_values": [9.6, 9.6, 10.6], "r²SCAN": {"moments_and_shares": "within VASP's atomic spheres", "nearest_atoms_of_the_replaced_atom_Å": {"N": [1.95, 1.95, 1.95, 1.95]}, "by_charge": {"+3": {"nearest_atoms_Å": {"N": [1.94, 1.95, 1.95, 1.97]}, "guest_off_its_site_Å": 0.07, "largest_move_of_a_host_atom_Å": 0.1, "the_cell's_moment_μB": 0, "highest_filled_orbital": {"eV": -0.29, "percent_on_the_guest": 2}, "lowest_empty_orbital": {"eV": 0.42, "percent_on_the_guest": 44}}, "+2": {"nearest_atoms_Å": {"N": [1.99, 2.0, 2.0, 2.02]}, "guest_off_its_site_Å": 0.07, "largest_move_of_a_host_atom_Å": 0.11, "the_cell's_moment_μB": 1, "moment_on_the_guest_μB": 0.43, "highest_filled_orbital": {"eV": 0.12, "percent_on_the_guest": 41}, "lowest_empty_orbital": {"eV": 0.72, "percent_on_the_guest": 44}}, "+1": {"nearest_atoms_Å": {"N": [2.04, 2.05, 2.05, 2.06]}, "guest_off_its_site_Å": 0.02, "largest_move_of_a_host_atom_Å": 0.14, "the_cell's_moment_μB": 2, "moment_on_the_guest_μB": 0.91, "highest_filled_orbital": {"eV": 0.47, "percent_on_the_guest": 42}, "lowest_empty_orbital": {"eV": 0.94, "percent_on_the_guest": 46}}, "0": {"nearest_atoms_Å": {"N": [2.1, 2.11, 2.11, 2.11]}, "guest_off_its_site_Å": 0.03, "largest_move_of_a_host_atom_Å": 0.18, "the_cell's_moment_μB": 3, "moment_on_the_guest_μB": 1.41, "highest_filled_orbital": {"eV": 0.79, "percent_on_the_guest": 42}, "lowest_empty_orbital": {"eV": 1.91, "percent_on_the_guest": 59}}, "-1": {"nearest_atoms_Å": {"N": [2.07, 2.2, 2.2, 2.21]}, "guest_off_its_site_Å": 0.36, "largest_move_of_a_host_atom_Å": 0.47, "the_cell's_moment_μB": 2, "moment_on_the_guest_μB": 1.0, "highest_filled_orbital": {"eV": 1.39, "percent_on_the_guest": 56}, "lowest_empty_orbital": {"eV": 2.33, "percent_on_the_guest": 62}}, "-2": {"nearest_atoms_Å": {"N": [2.06, 2.18, 2.19, 2.58]}, "guest_off_its_site_Å": 0.56, "largest_move_of_a_host_atom_Å": 0.53, "the_cell's_moment_μB": 1, "moment_on_the_guest_μB": 0.52, "highest_filled_orbital": {"eV": 1.79, "percent_on_the_guest": 51}, "lowest_empty_orbital": {"eV": 2.79, "percent_on_the_guest": 60}}}}, "HSE06": {"moments_and_shares": "Hirshfeld's and Voronoi's, in our DFT code", "nearest_atoms_of_the_replaced_atom_Å": {"N": [1.95, 1.95, 1.95, 1.95]}, "by_charge": {"+2": {"nearest_atoms_Å": {"N": [1.96, 1.97, 1.97, 1.98]}, "guest_off_its_site_Å": 0.08, "largest_move_of_a_host_atom_Å": 0.08, "the_cell's_moment_μB": 1, "moment_on_the_guest_μB": 0.43, "highest_filled_orbital": {"eV": 0.04, "percent_on_the_guest": 29}, "lowest_empty_orbital": {"eV": 1.58, "percent_on_the_guest": 36}}, "+1": {"nearest_atoms_Å": {"N": [2.01, 2.02, 2.03, 2.04]}, "guest_off_its_site_Å": 0.03, "largest_move_of_a_host_atom_Å": 0.11, "the_cell's_moment_μB": 2, "moment_on_the_guest_μB": 0.95, "highest_filled_orbital": {"eV": 0.42, "percent_on_the_guest": 30}, "lowest_empty_orbital": {"eV": 1.82, "percent_on_the_guest": 39}}, "0": {"nearest_atoms_Å": {"N": [2.09, 2.09, 2.09, 2.09]}, "guest_off_its_site_Å": 0.02, "largest_move_of_a_host_atom_Å": 0.15, "the_cell's_moment_μB": 3, "moment_on_the_guest_μB": 1.53, "highest_filled_orbital": {"eV": 0.73, "percent_on_the_guest": 32}, "lowest_empty_orbital": {"eV": 2.83, "percent_on_the_guest": 47}}, "-1": {"nearest_atoms_Å": {"N": [2.07, 2.17, 2.17, 2.18]}, "guest_off_its_site_Å": 0.29, "largest_move_of_a_host_atom_Å": 0.41, "the_cell's_moment_μB": 2, "moment_on_the_guest_μB": 1.11, "highest_filled_orbital": {"eV": 1.47, "percent_on_the_guest": 45}, "lowest_empty_orbital": {"eV": 3.32, "percent_on_the_guest": 51}}, "-2": {"nearest_atoms_Å": {"N": [2.04, 2.16, 2.16, 2.57]}, "guest_off_its_site_Å": 0.51, "largest_move_of_a_host_atom_Å": 0.48, "the_cell's_moment_μB": 1, "moment_on_the_guest_μB": 0.58, "highest_filled_orbital": {"eV": 1.85, "percent_on_the_guest": 41}, "lowest_empty_orbital": {"eV": 3.91, "percent_on_the_guest": 49}}}}, "DD-RSH-CAM": {"moments_and_shares": "Hirshfeld's and Voronoi's, in our DFT code", "nearest_atoms_of_the_replaced_atom_Å": {"N": [1.95, 1.95, 1.95, 1.95]}, "by_charge": {"+3": {"nearest_atoms_Å": {"N": [1.9, 1.91, 1.91, 1.93]}, "guest_off_its_site_Å": 0.07, "largest_move_of_a_host_atom_Å": 0.12, "the_cell's_moment_μB": 0, "highest_filled_orbital": {"eV": -0.35, "percent_on_the_guest": 0}, "lowest_empty_orbital": {"eV": 1.87, "percent_on_the_guest": 34}}, "+2": {"nearest_atoms_Å": {"N": [1.95, 1.97, 1.98, 1.98]}, "guest_off_its_site_Å": 0.08, "largest_move_of_a_host_atom_Å": 0.09, "the_cell's_moment_μB": 1, "moment_on_the_guest_μB": 0.43, "highest_filled_orbital": {"eV": -0.02, "percent_on_the_guest": 26}, "lowest_empty_orbital": {"eV": 2.22, "percent_on_the_guest": 36}}, "+1": {"nearest_atoms_Å": {"N": [2.01, 2.02, 2.03, 2.04]}, "guest_off_its_site_Å": 0.02, "largest_move_of_a_host_atom_Å": 0.11, "the_cell's_moment_μB": 2, "moment_on_the_guest_μB": 0.96, "highest_filled_orbital": {"eV": 0.35, "percent_on_the_guest": 28}, "lowest_empty_orbital": {"eV": 2.39, "percent_on_the_guest": 38}}, "0": {"nearest_atoms_Å": {"N": [2.09, 2.09, 2.09, 2.09]}, "guest_off_its_site_Å": 0.02, "largest_move_of_a_host_atom_Å": 0.15, "the_cell's_moment_μB": 3, "moment_on_the_guest_μB": 1.56, "highest_filled_orbital": {"eV": 0.6, "percent_on_the_guest": 29}, "lowest_empty_orbital": {"eV": 3.57, "percent_on_the_guest": 46}}, "-1": {"nearest_atoms_Å": {"N": [2.11, 2.17, 2.17, 2.17]}, "guest_off_its_site_Å": 0.25, "largest_move_of_a_host_atom_Å": 0.41, "the_cell's_moment_μB": 2, "moment_on_the_guest_μB": 1.17, "highest_filled_orbital": {"eV": 1.52, "percent_on_the_guest": 43}, "lowest_empty_orbital": {"eV": 4.11, "percent_on_the_guest": 51}}, "-2": {"nearest_atoms_Å": {"N": [2.05, 2.16, 2.17, 2.58]}, "guest_off_its_site_Å": 0.51, "largest_move_of_a_host_atom_Å": 0.49, "the_cell's_moment_μB": 1, "moment_on_the_guest_μB": 0.62, "highest_filled_orbital": {"eV": 1.85, "percent_on_the_guest": 41}, "lowest_empty_orbital": {"eV": 4.71, "percent_on_the_guest": 47}}}}}, "structure": {"host": {"relaxed_in": "r²SCAN", "relaxed_by": "our DFT code", "cell": {"a": 3.184, "c": 5.184}, "sites": [["Ga", "2b", "1/3", "2/3", 0], ["N", "2b", "1/3", "2/3", 0.3768]], "starting_structure": "a calculated one from the Materials Project"}, "defect_in_r²SCAN": {"supercell_vectors_Å": [[9.552, 0.0, 0.0], [4.776, 8.272, 0.0], [0.0, 0.0, 10.369]], "the_16_nearest_atoms_from_the_guest_by_charge_Å": {"+3": [["N", -1.6, -0.93, -0.59], ["N", 1.64, -0.89, -0.58], ["N", 0.05, 1.86, -0.6], ["N", 0.03, -0.01, 1.97], ["N", 0.03, 0.0, -3.17], ["Ga", -1.58, -0.93, -2.64], ["Ga", 0.03, 1.86, -2.64], ["Ga", -3.23, 0.06, 0.09], ["Ga", 1.64, -0.92, -2.63], ["Ga", -1.56, -2.83, 0.09], ["Ga", -1.62, 2.81, 0.08], ["Ga", 1.63, -2.82, 0.08], ["Ga", 1.7, 2.8, 0.08], ["Ga", -1.63, -0.96, 2.67], ["Ga", 3.28, 0.06, 0.09], ["Ga", 0.03, 1.91, 2.67]], "+2": [["N", -1.63, -0.98, -0.59], ["N", -0.01, 0.02, 2.0], ["N", -0.04, 1.92, -0.56], ["N", 1.63, -1.03, -0.59], ["N", -0.01, -0.02, -3.14], ["Ga", -0.02, 1.84, -2.58], ["Ga", 1.6, -0.97, -2.59], ["Ga", -1.61, -0.96, -2.6], ["Ga", 3.21, -0.01, 0.09], ["Ga", 1.63, 2.77, 0.1], ["Ga", -3.23, 0.01, 0.09], ["Ga", -1.66, 2.79, 0.1], ["Ga", -1.59, -2.85, 0.09], ["Ga", 1.62, -0.97, 2.67], ["Ga", 1.59, -2.86, 0.09], ["Ga", -0.02, 1.89, 2.67]], "+1": [["N", -1.65, -0.95, -0.74], ["N", 1.67, -1.0, -0.64], ["N", -0.03, 1.95, -0.64], ["N", 0.09, 0.05, 2.06], ["Ga", -1.57, -0.91, 2.61], ["Ga", -3.19, 0.03, 0.0], ["Ga", -1.57, -2.78, 0.0], ["Ga", 1.61, -0.93, -2.62], ["Ga", 0.0, 1.86, -2.62], ["Ga", 3.22, 0.02, 0.02], ["Ga", 1.62, 2.78, 0.02], ["N", 0.01, 0.01, -3.22], ["Ga", -1.63, 2.8, 0.03], ["Ga", 1.61, -2.81, 0.03], ["Ga", 0.03, 1.91, 2.63], ["Ga", 1.67, -0.93, 2.63]], "0": [["N", 0.0, 0.0, 2.1], ["N", 1.72, -0.99, -0.73], ["N", -1.72, -0.99, -0.73], ["N", 0.0, 1.98, -0.73], ["Ga", 0.0, 1.86, 2.59], ["Ga", 1.61, -0.93, 2.59], ["Ga", -1.62, -0.93, 2.59], ["Ga", 3.2, 0.01, -0.02], ["Ga", 1.61, 2.77, -0.03], ["Ga", -3.2, 0.01, -0.03], ["Ga", -1.6, -2.78, -0.03], ["Ga", 1.6, -2.78, -0.03], ["Ga", -1.6, 2.77, -0.03], ["Ga", 0.0, 1.85, -2.66], ["Ga", 1.6, -0.93, -2.66], ["Ga", -1.61, -0.93, -2.66]], "-1": [["N", -0.03, 0.01, 2.07], ["N", 1.65, -0.95, -1.09], ["N", -0.01, 1.92, -1.08], ["N", -1.68, -0.95, -1.08], ["Ga", 1.61, -0.93, 2.29], ["Ga", -1.66, -0.93, 2.29], ["Ga", -0.02, 1.9, 2.3], ["Ga", 3.15, 0.01, -0.37], ["Ga", 1.57, -2.73, -0.37], ["Ga", -1.6, -2.73, -0.37], ["Ga", 1.56, 2.75, -0.37], ["Ga", -3.18, 0.01, -0.37], ["Ga", -1.59, 2.75, -0.37], ["Ga", 1.56, -0.91, -2.99], ["Ga", -0.02, 1.83, -2.98], ["Ga", -1.6, -0.91, -2.98]], "-2": [["N", 0.0, 0.4, 2.02], ["N", -1.67, -0.66, -1.23], ["N", 1.68, -0.66, -1.23], ["N", 0.0, 2.3, -1.16], ["Ga", -1.6, -0.62, 2.13], ["Ga", 1.6, -0.62, 2.14], ["Ga", 1.56, -2.39, -0.45], ["Ga", -1.56, -2.4, -0.45], ["Ga", 0.0, 2.25, 2.19], ["Ga", -3.14, 0.31, -0.48], ["Ga", 3.14, 0.31, -0.48], ["N", -1.61, -2.47, 1.51], ["N", 1.61, -2.47, 1.52], ["Ga", 1.56, 3.06, -0.47], ["Ga", -1.56, 3.07, -0.47], ["N", 3.19, 0.31, 1.48]]}}}, "notes": {"on all the methods": ["Charges from +3 to −3 were calculated, in a supercell of 72 atoms whose images lie 9.6 Å apart. There, at one mean-value k-point, away from Γ, VASP relaxed 90 defect structures with PBEsol, and then, with r²SCAN, the best at each charge that the defect held. A relaxation stops, often at its first step in the second functional, once it is predicted to gain under 4 meV more in the first or 8 meV in the second (16 after its first step), and that gain is counted. One that runs out of steps may have up to 50 meV left. The size correction (after Kumagai and Oba) uses a static permittivity of 9.6 to 10.6 by axis. Of the structures in PBEsol, 52 began from random distortions, at charges of +3, +2, +1, 0, −1, −2 and −3. Where PBEsol left other forms near the best there, the lowest few were relaxed in r²SCAN too. Last, seven in PBEsol began from the best structure of a nearby charge. That stage found no clearly lower state that is counted. Since the first supercell's size can decide between close structures, one more of them, at a charge of −2, was relaxed in r²SCAN in a larger one too. No clearly lower state came of that.", "Only the nearest neighbours are listed, so longer bonds may be left out.", "Every value leaves out spin–orbit coupling, which in r²SCAN hardly changes the host's gap. It is strong in the 5d shell of Pt, so any level or spin that involves that shell is less sure.", "The host was relaxed with its symmetry kept. On a coarser k-mesh that both codes took, VASP's gap with the supercell's PAW files differs from our DFT code's in HSE06 by −0.009 eV (−0.3%), and in DD-RSH-CAM by −0.003 eV (−0.1%).", "DD-RSH-CAM's share of exact exchange comes from the electronic permittivity in r²SCAN, and wasn't made self-consistent. Fitted to the screening in the random-phase approximation on r²SCAN's bands, its inverse range is 1.44 Å⁻¹.", "The search can still miss a lower structure. In 91 settled defects of a random sample, twelve further random starting structures at each charge that they held lowered the least energy at some Fermi level by over 0.1 eV in 11, in r²SCAN's first supercell. The median of those falls was 0.4 eV (17% of the gap), and the largest 1.9 eV. Counting unstable charges too, 27 of 424 states fell by over 0.1 eV. This record's values include no such further random structures.", "To scale any error here, 0.1 eV is 3.1% of this crystal's gap in HSE06. The tests and other runs of ours that the methods' notes cite mostly used earlier builds of the programs."], "on r²SCAN": ["Aligned by the mean electrostatic potential, HSE06's valence-band top lies 0.56 eV below r²SCAN's, and its conduction-band bottom 0.32 eV above r²SCAN's, whose gap is 2.33 eV with the supercell's settings. Unless it is said below, a deep level stays put while those edges move, so its depth changes by that edge's shift.", "With r²SCAN, VASP also relaxed the states that are stable or nearly so in a larger supercell, of 140 atoms whose images lie 12.2 Å apart, and corrected them likewise. That changed their energies by −0.04 eV at +3, +0.11 eV at +2, +0.13 eV at +1, +0.05 eV at 0, +0.04 eV at −1 and −0.04 eV at −2. The results include those changes, while the structures and the relaxation that follows a capture are the first cell's. Any other charge takes the change of the nearest one that was repeated. Counting from the valence-band top, the first cell alone gave (+2/+1) at 0.64 eV; (+1/0) at 1.23 eV; (0/−1) at 2.47 eV; (−1/−2) at 3.18 eV. A still larger cell might move (+3/+2) by up to as much again, either way.", "At a charge of +1, with two unpaired electrons and 54% of the atoms' spin on one Pt, it has 4 N at 2.05 Å, where Ga had 4 N at 1.95 Å. At a charge of 0, with three unpaired electrons and 56% of the atoms' spin on one Pt, it has 4 N at 2.11 Å, where Ga had 4 N at 1.95 Å. At a charge of +2, with one unpaired electron and 49% of the atoms' spin on one Pt, it has 4 N at 1.99 to 2.02 Å, where Ga had 4 N at 1.95 Å. At a charge of +3, it has 4 N at 1.94 to 1.97 Å, where Ga had 4 N at 1.95 Å. At a charge of −1, with two unpaired electrons and 60% of the atoms' spin on one Pt, it has 4 N at 2.07 to 2.21 Å, where Ga had 4 N at 1.95 Å, and lies 0.4 Å off the site.", "At a charge of −3 it or the atoms near it can rearrange, but the best such structure that was found misses being stable by 0.49 eV where it comes nearest: it has 4 N at 2.08 to 2.52 Å and 1 Ga at 2.46 Å, where Ga had 4 N at 1.95 Å, and lies 0.7 Å off the site.", "At a charge of +1 the defect can capture an electron from the conduction-band bottom, which frees 2.06 eV. The atoms then move, by 1.5 amu^½ Å in mass-weighted distance, and give 0.49 eV to phonons, so the emission peaks at 1.57 eV. Of that relaxation, 0.16 eV is the correction for the cell's size, mostly for the ions' polarisation beyond it. The motion and its forces are only those within the cell. By the forces that set off that motion, the phonons' mean energy is 68 meV, and so the Huang–Rhys factor is 7.3. That makes the band 0.43 eV wide at half its height in the cold, and 0.46 eV at 300 K. The two states' parabolas cross 1.2 eV up, which is the classical barrier to capture without light. Any error in HSE06's gap passes into these energies. Stiff modes rule the phonons' mean energy, so the Huang–Rhys factor is a lower bound. This isn't the light of a transition within Pt's own d or f shells, which wasn't calculated. In our tests of an earlier version of this method in GaN, emission peaks were 0.15 to 0.9 eV too low, or 4 to 26% of its gap.", "Where Pt has a partly filled d or f shell, its levels are less sure, since r²SCAN misplaces such a shell. That near the valence-band top, and at so high a charge, (+3/+2) may not lie in the gap at all, given the error of the correction for the cell's size. That near the conduction-band bottom, and at so high a charge, (−1/−2) may not lie in the gap at all, given the error of the correction for the cell's size.", "N₂ is taken as no richer than at 1000 K and 1 bar, and all else is at 0 K.", "The size correction reaches 2.0 eV in the first supercell, so the energy at a charge of +3 and −3 is less sure. The level (+3/+2) lies inside r²SCAN's own valence band, and would leave the gap if it moved with that edge to HSE06's. The level (−1/−2) lies inside r²SCAN's own conduction band, and would leave the gap if it moved with that edge to HSE06's. Its structure at a charge of −2 isn't described here, and may differ by bonds that are broken or made. HSE06 often makes so wide a gap too narrow, by a few tenths of an eV or, in the widest, by over 2 eV, so levels may lie further from one edge or both than is given, and one just inside the true gap may be missed. The edges' error also passes into the formation energies of charged states, and of those with a shallow or localised carrier.", "The chemical potentials rest on energies at 0 K in r²SCAN, by our DFT code, of the elements, the host and any competing phases, each relaxed within its symmetry and searched for lower magnetic states in small cells. Those phases were picked from lists of known and predicted crystals by earlier calculations and learned potentials' estimates, so one may have been missed. Unmeasured cells that seem to be only the host with a little of the guest weren't counted."], "on HSE06": ["Our DFT code then relaxed the perfect cell and eight of the defect's structures in HSE06, on the same lattice. The perfect cell's atoms hardly moved. The valence-band top and the gap of 3.21 eV are HSE06's by our DFT code for the crystal's own cell, whose atoms were relaxed likewise, but on a k-mesh and with its symmetry kept. That hardly changed the gap.", "At each structure's end our DFT code searched for a lower electronic state, with the net spin free. The atoms were held in that search, so it can miss a state that is lower only once they have moved. For the states that count it found none more than 0.03 eV lower.", "With r²SCAN, VASP also relaxed the states that are stable or nearly so in a larger supercell, of 140 atoms whose images lie 12.2 Å apart, and corrected them likewise. That changed their energies by −0.04 eV at +3, +0.11 eV at +2, +0.13 eV at +1, +0.05 eV at 0, +0.04 eV at −1 and −0.04 eV at −2. HSE06 wasn't run in that cell, and its energies at those charges are given the same changes. A still larger cell might move a level by up to as much again, either way. Any other charge takes the change of the nearest one that was repeated.", "As the Fermi level rises through the gap, the defect's charge goes from +2 to +1, then 0, then −1, then −2. (+2/+1) lies 0.47 eV above the valence-band top and 2.74 eV below the conduction-band bottom. (+1/0) lies 0.97 eV above the valence-band top and 2.24 eV below the conduction-band bottom. (0/−1) lies 2.38 eV above the valence-band top and 0.83 eV below the conduction-band bottom. (−1/−2) lies 3.05 eV above the valence-band top and 0.17 eV below the conduction-band bottom.", "Counting from the valence-band top, the study from r²SCAN's energies, in the same gap, has (+3/+2) at 0.12 eV; (+2/+1) at 0.66 eV; (+1/0) at 1.15 eV; (0/−1) at 2.46 eV; (−1/−2) at 3.10 eV.", "At a charge of +1, with two unpaired electrons and 47% of the atoms' spin on one Pt, it has 4 N at 2.01 to 2.04 Å, where Ga had 4 N at 1.95 Å. At a charge of +2, with one unpaired electron and 43% of the atoms' spin on one Pt, it has 4 N at 1.96 to 1.98 Å, where Ga had 4 N at 1.95 Å. At a charge of 0, with three unpaired electrons and 51% of the atoms' spin on one Pt, it has 4 N at 2.09 Å, where Ga had 4 N at 1.95 Å. At a charge of −1, with two unpaired electrons and 56% of the atoms' spin on one Pt, it has 4 N at 2.07 to 2.18 Å, where Ga had 4 N at 1.95 Å, and lies 0.3 Å off the site. At a charge of −2, with one unpaired electron and 58% of the atoms' spin on one Pt, it has 3 N at 2.04 to 2.16 Å, where Ga had 4 N at 1.95 Å (of which 1 N is now 2.57 Å away), and lies 0.5 Å off the site.", "At a charge of −3 it can rearrange, but the best such structure that was found misses being stable by 0.53 eV where it comes nearest: it has 2 N at 2.07 to 2.09 Å and 1 Ga at 2.48 Å, where Ga had 4 N at 1.95 Å (of which 2 N are now 2.54 Å away), and lies 0.7 Å off the site.", "The defect's own relaxation in HSE06 gained 0.06 eV at +3, 0.03 eV at +2, 0.02 eV at +1, 0.01 eV at 0, 0.03 eV at −1, 0.03 eV at −2 and 0.03 eV at −3.", "At a charge of +1 the defect can capture an electron from the conduction-band bottom, which frees 2.24 eV. The atoms then move, by 1.5 amu^½ Å in mass-weighted distance, and give 0.56 eV to phonons, so the emission peaks at 1.68 eV. Of that relaxation, 0.17 eV is the correction for the cell's size, mostly for the ions' polarisation beyond it. The motion and its forces are only those within the cell. By the forces that set off that motion, the phonons' mean energy is 75 meV, and so the Huang–Rhys factor is 7.5. That makes the band 0.48 eV wide at half its height in the cold, and 0.51 eV at 300 K. The two states' parabolas cross 1.2 eV up, which is the classical barrier to capture without light. Any error in HSE06's gap passes into these energies. Stiff modes rule the phonons' mean energy, so the Huang–Rhys factor is a lower bound. This isn't the light of a transition within Pt's own d or f shells, which wasn't calculated. This hybrid's light, as it's calculated here, wasn't checked against measurement.", "Where Pt has a partly filled d or f shell, its levels are less sure, since its starting structures and spins come from semilocal functionals, and a hybrid too can misplace such a shell. That near the conduction-band bottom, and at so high a charge, (−1/−2) may not lie in the gap at all, given the error of the correction for the cell's size.", "HSE06 often makes so wide a gap too narrow, by a few tenths of an eV or, in the widest, by over 2 eV, so levels may lie further from one edge or both than is given, and one just inside the true gap may be missed."], "on DD-RSH-CAM": ["Our DFT code then relaxed the perfect cell and eight of the defect's structures in DD-RSH-CAM, on the same lattice. The perfect cell's atoms hardly moved. The valence-band top and the gap of 3.63 eV are DD-RSH-CAM's by our DFT code for the crystal's own cell, whose atoms were relaxed likewise, but on a k-mesh and with its symmetry kept. That hardly changed the gap. DD-RSH-CAM's share of exact exchange falls from 100% at short range to 18% at long range, which is the inverse of the crystal's electronic permittivity, and is half way between at 0.3 Å.", "At each structure's end our DFT code searched for a lower electronic state, with the net spin free. The atoms were held in that search, so it can miss a state that is lower only once they have moved. For the states that count it found none more than 0.03 eV lower.", "With r²SCAN, VASP also relaxed the states that are stable or nearly so in a larger supercell, of 140 atoms whose images lie 12.2 Å apart, and corrected them likewise. That changed their energies by −0.04 eV at +3, +0.11 eV at +2, +0.13 eV at +1, +0.05 eV at 0, +0.04 eV at −1 and −0.04 eV at −2. DD-RSH-CAM wasn't run in that cell, and its energies at those charges are given the same changes. A still larger cell might move a level by up to as much again, either way. Any other charge takes the change of the nearest one that was repeated.", "As the Fermi level rises through the gap, the defect's charge goes from +3 to +2, then +1, then 0, then −1, then −2. (+3/+2) lies 0.16 eV above the valence-band top and 3.48 eV below the conduction-band bottom. (+2/+1) lies 0.76 eV above the valence-band top and 2.88 eV below the conduction-band bottom. (+1/0) lies 1.18 eV above the valence-band top and 2.46 eV below the conduction-band bottom. (0/−1) lies 2.78 eV above the valence-band top and 0.85 eV below the conduction-band bottom. (−1/−2) lies 3.48 eV above the valence-band top and 0.16 eV below the conduction-band bottom.", "Counting from the valence-band top, the study from r²SCAN's energies, in HSE06's gap of 3.2 eV, has (+3/+2) at 0.12 eV; (+2/+1) at 0.66 eV; (+1/0) at 1.15 eV; (0/−1) at 2.46 eV; (−1/−2) at 3.10 eV. That puts (+3/+2) 3.09 eV, (+2/+1) 2.55 eV, (+1/0) 2.06 eV, (0/−1) 0.75 eV and (−1/−2) 0.11 eV below HSE06's conduction-band bottom.", "At a charge of +1, with two unpaired electrons and 47% of the atoms' spin on one Pt, it has 4 N at 2.01 to 2.04 Å, where Ga had 4 N at 1.95 Å. At a charge of +2, with one unpaired electron and 60% of the atoms' spin on one Pt and one N, it has 4 N at 1.95 to 1.98 Å, where Ga had 4 N at 1.95 Å. At a charge of 0, with three unpaired electrons and 51% of the atoms' spin on one Pt, it has 4 N at 2.09 Å, where Ga had 4 N at 1.95 Å. At a charge of +3, it has 4 N at 1.90 to 1.93 Å, where Ga had 4 N at 1.95 Å. At a charge of −1, with two unpaired electrons and 58% of the atoms' spin on one Pt, it has 4 N at 2.11 to 2.17 Å, where Ga had 4 N at 1.95 Å, and lies 0.3 Å off the site.", "At a charge of −3 it can rearrange, but the best such structure that was found misses being stable by 0.52 eV where it comes nearest: it has 2 N at 2.06 to 2.09 Å and 1 Ga at 2.47 Å, where Ga had 4 N at 1.95 Å (of which 2 N are now 2.57 Å away), and lies 0.7 Å off the site.", "The defect's own relaxation in DD-RSH-CAM gained 0.08 eV at +3, 0.04 eV at +2, 0.03 eV at +1, 0.01 eV at 0, 0.04 eV at −1, 0.04 eV at −2 and 0.04 eV at −3.", "At a charge of +1 the defect can capture an electron from the conduction-band bottom, which frees 2.46 eV. The atoms then move, by 1.4 amu^½ Å in mass-weighted distance, and give 0.59 eV to phonons, so the emission peaks at 1.87 eV. Of that relaxation, 0.17 eV is the correction for the cell's size, mostly for the ions' polarisation beyond it. The motion and its forces are only those within the cell. By the forces that set off that motion, the phonons' mean energy is 76 meV, and so the Huang–Rhys factor is 7.7. That makes the band 0.50 eV wide at half its height in the cold, and 0.52 eV at 300 K. The two states' parabolas cross 1.5 eV up, which is the classical barrier to capture without light. Any error in DD-RSH-CAM's gap passes into these energies. Stiff modes rule the phonons' mean energy, so the Huang–Rhys factor is a lower bound. This isn't the light of a transition within Pt's own d or f shells, which wasn't calculated. This hybrid's light, as it's calculated here, wasn't checked against measurement.", "Where Pt has a partly filled d or f shell, its levels are less sure, since its starting structures and spins come from semilocal functionals, and a hybrid too can misplace such a shell. That near the valence-band top, and at so high a charge, (+3/+2) may not lie in the gap at all, given the error of the correction for the cell's size. That near the conduction-band bottom, and at so high a charge, (−1/−2) may not lie in the gap at all, given the error of the correction for the cell's size."]}, "run_times": ["HSE06 single point, with a search for lower states, in our DFT code (72 atoms): 183 s on 8 vCPUs (AMD EPYC).", "HSE06 relaxation, with a search for lower states, in our DFT code (72 atoms): 93 s on 8 vCPUs (AMD EPYC).", "HSE06 band edges of the host in our DFT code (4 atoms): 6 s on 16 vCPUs (AMD EPYC).", "HSE06 relaxation of the host's own cell in our DFT code (4 atoms): 14 s on 8 vCPUs (Intel Xeon).", "HSE06 band edges of the host in our DFT code (4 atoms): 13 s on 8 vCPUs (AMD EPYC).", "HSE06 relaxation, with a search for lower states, in our DFT code, 8 runs (72 atoms): 16 to 37 s each on one H200.", "DD-RSH-CAM single point, with a search for lower states, in our DFT code (72 atoms): 326 s on 8 vCPUs (AMD EPYC).", "DD-RSH-CAM relaxation, with a search for lower states, in our DFT code (72 atoms): 157 s on 8 vCPUs (AMD EPYC).", "DD-RSH-CAM band edges of the host in our DFT code (4 atoms): 7 s on 16 vCPUs (AMD EPYC).", "DD-RSH-CAM relaxation of the host's own cell in our DFT code (4 atoms): 15 s on 8 vCPUs (AMD EPYC).", "DD-RSH-CAM band edges of the host in our DFT code (4 atoms): 21 s on 8 vCPUs (Intel Xeon).", "DD-RSH-CAM relaxation, with a search for lower states, in our DFT code, 8 runs (72 atoms): 26 to 63 s each on one H200.", "HSE06 single point, with a search for lower states, in our DFT code (72 atoms): 15 s on one H200.", "DD-RSH-CAM single point, with a search for lower states, in our DFT code (72 atoms): 23 s on one H200.", "HSE06 single point of a reference in our DFT code, 2 runs (1 to 4 atoms): 16 to 38 s each on 8 vCPUs (AMD EPYC).", "r²SCAN single point, with a search for lower states, in our DFT code, 7 runs (72 atoms): 96 to 351 s each on 8 vCPUs (Intel Xeon).", "r²SCAN single point of a reference in our DFT code, 2 runs (1 to 4 atoms): 3 to 5 s each on 8 vCPUs (AMD EPYC).", "G₀W₀ of the host in our DFT code (4 atoms): 25 s on 16 vCPUs (Intel Xeon).", "G₀W₀ of a doped supercell in our DFT code (72 atoms): 199 s on 16 vCPUs (AMD EPYC)."]}